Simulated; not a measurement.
{"step": "Ti(NH2)Br2* + H* → Ti(NH2)Br* + HBr*", "face": "TiN(100)", "about": "Part of a network of reactions for the thermal atomic layer deposition of TiN on itself. The slab was cut from the crystal at rev-vdW-DF2's lattice (a = 4.230 Å), and is 6.4 Å thick, with its lowest 50% of atoms held and N and Ti outermost. In rev-vdW-DF2 it had the lowest surface energy of 6 endings with the film's own formula, of 6 low-index faces that aren't polar, each in its smallest cell. In rev-vdW-DF2's tests of this slab with Cl, CO and an adatom, a finer k-mesh than the energies' moved an energy of adsorption by up to 0.03 eV (1.4%), a wider cell (where the site was the same) by 0.010 eV (0.5%), and more held layers by 0.12 eV (6.2%), where the percentages are of those energies' mean size. Its low work function can bring the program's warning of density in the vacuum, but 7.5 Å more vacuum moved the energies of NH₃, NH₂ and Br by under 0.001 eV (0.1% of their binding). Vibrations are taken on a rigid slab, so by the reduced mass the stretch of a bond to one of its N, other than H's, can be a quarter or more too low.", "method": "Plane-wave PAW DFT in our DFT code. rev-vdW-DF2 made the structures and vibrations, from starts that learned potentials proposed, and r²SCAN+rVV10, optB88-vdW and RPBE are single points on those structures. optB88-vdW is close kin to rev-vdW-DF2, so their agreement shows little, and RPBE has no dispersion, so it binds large fragments too weakly. A star marks what is adsorbed. Each fragment is alone in its cell on a clean face, where a film that grows is crowded and rough. Energies are electronic, with no zero-point energy unless they say so. The slab is Ti48N48, with its lowest 48 atoms held, in a cell of 1.07 nm² by 22.5 Å, with a dipole correction. Its k-mesh is 2×2 shifted for structures and 3×3 for energies, which are extrapolated from a Gaussian smearing of 0.2 eV. Each energy had a search for lower electronic states. rev-vdW-DF2's also tested for a magnet, and the other methods have spin only where it found one. Wavenumbers are with the slab held still, so by the reduced mass the stretch of a bond to one of its atoms is too low, by up to about half where that atom is much the lighter. Reactants and products are each at their lowest found, and apart, from runs that aren't among those timed here. Atoms count as bonded within 1.22 times the sum of their covalent radii plus 0.1 Å, and hollows of different stacking aren't told apart.", "search": "The learned potential PET-MAD began 36 scans and 80 guesses with the bonds half made, and refined the lowest. Another learned potential climbed from 32 copies of the lowest tops. DFT tried 1 of the lowest paths, and a lower one may exist. Moves between sites and conformers are taken to be faster than the step. One calculator jumped between all these structures, which is the likely cause of any warning on its trajectory's energy.", "known_errors": ["Against 15 barriers of small molecules on Ru, Rh, Ir and NiAl, derived from measurements (three are those of functionals that match molecular beams, one of them RPBE), the mean absolute error was 0.41 eV (46% of the mean size) in rev-vdW-DF2, 0.50 (55%) in r²SCAN+rVV10, 0.35 (39%) in optB88-vdW and 0.16 (18%) in RPBE. On average rev-vdW-DF2 put the 7 from the gas 0.56 eV (77%) too low, the 5 splittings on the surface 0.29 eV (31%) too low and the 3 recombinations 0.28 eV (22%) too high. In rev-vdW-DF2, 29 differences between them of over 0.2 eV (0.87 on average) were 58% off, and 86% had the right sign. So rev-vdW-DF2 missed our pass mark (0.2 eV and 25%, with differences under 50% off and 85% right in sign). RPBE met it. Trends between faces are barely tested. No measured case had a halogen, a precursor or a large ligand, or was on Mo or a silicide.", "In all 26 whole reactions that were checked against tabulated enthalpies (of metal halides, carbonyls and RuO₄), all four methods put the way from the gaseous precursor to the film too far uphill, by a mean 1.6 to 1.9 eV a molecule (47% to 57% of the mean size). Their spread doesn't show this error, and how it's shared among the steps is unknown.", "A random 162 steps were searched again on PET-MAD alone, about three times as hard and from another seed. In rev-vdW-DF2 its top was over 0.1 eV lower (about 14% of a typical barrier) in 24, and that much higher in 11. Only 10 of the lower ones were converged saddles that lead to the products, and those were at most 0.5 eV lower.", "As a test of the program alone, VASP made r²SCAN+rVV10 single points on the same structures for 1099 steps of smaller fragments without spin. Its barriers differed from our DFT code's by a mean 0.004 eV (0.6% of their mean size), and by at most 0.03."], "outcome": "The top is a saddle that was converged on DFT's forces, with a negative curvature along its mode. DFT relaxations from its two sides gave the structures before and after it. Those could stop at 0.05 eV/Å, so either may be a shelf and no true minimum. It's the highest point of a path of several stages, not all of which DFT followed.", "top_above_the_reactants_eV": {"rev-vdW-DF2": 1.98, "r²SCAN+rVV10": 2.3, "optB88-vdW": 2.07, "RPBE": 2.03, "range": "0.32 eV, 15% of their mean size (0.32 eV without RPBE)"}, "rates": {"about": "By transition-state theory, at kT/h over the highest in free energy of the top and the two sides, with no tunnelling, diffusion or count of equivalent paths. Where two fragments meet, a constant is per site, and is to be multiplied by both coverages. The adsorbate's atoms vibrate harmonically on a rigid slab, with imaginary modes and those under 50 cm⁻¹ raised to that, which understates the entropy of what is loosely bound.", "°C": [200, 300, 400], "forward": {"rev-vdW-DF2_zero_point_change_to_the_top_eV": -0.07, "rev-vdW-DF2_prefactor_over_the_top_at_300_°C_per_s": "5.6e+12", "log10_rate_constant_per_s": {"rev-vdW-DF2": [-7.6, -4.0, -1.5], "r²SCAN+rVV10": [-11.0, -6.8, -3.9], "optB88-vdW": [-8.5, -4.8, -2.1], "RPBE": [-8.1, -4.4, -1.9], "range": [3.4, 2.8, 2.4], "range_without_RPBE": [3.4, 2.8, 2.4]}}}, "in_rev-vdW-DF2": {"apart": {"Ti(NH2)Br2*": "Ti to 1 N and 4 Ti; Br to 1 Ti (×2); N to 1 Ti", "H*": "H to 1 Ti", "Ti(NH2)Br*": "Ti to 1 N and 4 Ti; Br to 1 Ti; N to 1 Ti"}, "along_the_path": {"before": {"eV_against_the_top_on_the_structures_mesh": -1.9, "parting_Ti1–Br2_Å": 2.47, "forming_Br2–H7_Å": 4.24, "bonded": "Ti to 1 N and 4 Ti; Br to 1 Ti (×2); N to 1 Ti; H to 1 Ti"}, "top": {"eV_against_the_top_on_the_structures_mesh": 0.0, "parting_Ti1–Br2_Å": 2.45, "forming_Br2–H7_Å": 1.79, "bonded": "Ti to 1 N and 4 Ti; Br to 1 Ti (×2); N to 1 Ti"}, "after": {"eV_against_the_top_on_the_structures_mesh": -0.21, "parting_Ti1–Br2_Å": 2.61, "forming_Br2–H7_Å": 1.56, "bonded": "Ti to 1 N and 4 Ti; Br to 1 Ti; N to 1 Ti"}}, "at_the_top": {"bonds_to_the_slab_Å": {"Ti1–N(s)": [1.94], "Ti1–Ti(s)": [2.79, 2.93, 3.06, 3.28], "Br2–Ti(s)": [2.96], "Br3–Ti(s)": [2.85], "N4–Ti(s)": [2.23]}, "own_bonds_Å": {"Ti1–Br2": 2.45, "Ti1–Br3": 2.47, "Ti1–N4": 2.02, "N4–H5": 1.04, "N4–H6": 1.02, "Br2–H7": 1.79}, "bader_charge_e": -0.29, "bader_charges_e": {"Ti1": 1.49, "Br2": -0.4, "Br3": -0.65, "N4": -1.27, "H5": 0.33, "H6": 0.34, "H7": -0.14}, "work_function_eV": {"clean": 3.17, "with_it": 3.94}, "d_band_centre_of_the_bonded_atoms_when_clean_eV": 0.79, "largest_move_of_a_slab_atom_Å": 0.16, "wavenumbers_cm-1": "271i 39 43 62 85 100 113 191 224 271 300 340 393 542 595 631 655 786 1489 3171 3420", "structure_Å": "Ti1 0.00 0.00 1.97; Br2 -2.08 -0.99 2.82; Br3 0.16 2.33 2.77; N4 0.82 -1.84 2.21; H5 0.26 -2.52 2.75; H6 1.80 -1.97 2.47; H7 -1.71 -2.56 3.61; Ti(s) 2.45 0.55 -0.13; Ti(s) -1.88 -0.33 -0.06; Ti(s) 0.73 -2.03 -0.01; Ti(s) -0.13 2.28 -0.07; N(s) 0.28 0.13 0.06"}}, "notes": ["HBr* has no energy, as it relaxed to Br* + H*."], "doubts": ["Some of these results are doubtful; see the notes after them."], "notes_on_the_results": {"doubts": ["No minimum was found for HBr on this face, so the barrier leaves out the products. With HBr as a gas they lie 2.19 eV above the reactants in rev-vdW-DF2, and 0.21 eV above this top, so freeing it takes at least that much more."]}, "run_times": ["a search for a fragment's poses with the learned potential PET-MAD (102 atoms): 346 s on 16 vCPUs (AMD EPYC).", "a search for a step's saddles with the learned potential PET-MAD (103 atoms): 2,898 s on 16 vCPUs (Intel Xeon).", "rev-vdW-DF2 search for a saddle and its ends in our DFT code, with the learned potential PET-MAD choosing the steps, 2 runs (103 atoms): 962 to 1,268 s each on 16 vCPUs (AMD EPYC, Intel Xeon).", "rev-vdW-DF2 relaxation of a slab in our DFT code (96 atoms): 72 s on 16 vCPUs (Intel Xeon).", "rev-vdW-DF2 single point on a slab in our DFT code, with a search for lower electronic states, 3 runs (96 to 103 atoms): 50 to 490 s each on 16 vCPUs (AMD EPYC, Intel Xeon).", "r²SCAN+rVV10 single point on a slab in our DFT code, with a search for lower electronic states, 2 runs (96 to 103 atoms): 131 to 506 s each on 16 vCPUs (AMD EPYC, Intel Xeon).", "optB88-vdW single point on a slab in our DFT code, with a search for lower electronic states, 2 runs (96 to 103 atoms): 105 to 122 s each on 16 vCPUs (AMD EPYC, Intel Xeon).", "RPBE single point on a slab in our DFT code, with a search for lower electronic states, 2 runs (96 to 103 atoms): 47 to 53 s each on 16 vCPUs (AMD EPYC, Intel Xeon).", "searches for saddles and their ends with a learned potential, and not DFT (103 atoms): 28 s on one shared H100.", "rev-vdW-DF2 force constants of an adsorbate by finite differences in our DFT code, 2 runs (103 atoms): 397 to 550 s each on 16 vCPUs (AMD EPYC, Intel Xeon)."]}